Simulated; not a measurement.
{"step": "Hdmap* → dmap* + H*", "abbreviations": {"Hdmap": "1-dimethylamino-2-propanol, C5H13NO", "dmap": "1-dimethylamino-2-propoxide, C5H12NO"}, "face": "Ni(111)", "about": "Part of a network of reactions for the thermal atomic layer deposition of Ni on itself. The slab was cut from the crystal at rev-vdW-DF2's lattice (a = 3.497 Å), and is 6.1 Å thick, with its lowest 50% of atoms held. It's a magnet in rev-vdW-DF2, with up to 0.7 μB on an atom, and the learned potentials that proposed its structures take no spin. In rev-vdW-DF2's tests of this slab with Cl, CO and an adatom, a finer k-mesh than the energies' moved an energy of adsorption by up to 0.01 eV (0.8%), a wider cell (where the site was the same) by 0.007 eV (0.4%), and more held layers by 0.01 eV (0.6%), where the percentages are of those energies' mean size. r²SCAN+rVV10 makes the clean slab a stronger magnet than rev-vdW-DF2 does (0.81 μB an atom against 0.65), and can stand apart on it: counted from CH₄ and H₂, it puts a C atom 0.48 eV higher, against at most 0.13 on the pure metals without spin.", "method": "Plane-wave PAW DFT in our DFT code. rev-vdW-DF2 made the structures and vibrations, from starts that learned potentials proposed, and r²SCAN+rVV10, optB88-vdW and RPBE are single points on those structures. optB88-vdW is close kin to rev-vdW-DF2, so their agreement shows little, and RPBE has no dispersion, so it binds large fragments too weakly. A star marks what is adsorbed. Each fragment is alone in its cell on a clean face, where a film that grows is crowded and rough. Energies are electronic, with no zero-point energy unless they say so. The slab is Ni64, with its lowest 32 atoms held, in a cell of 0.85 nm² by 25 Å, with a dipole correction. Its k-mesh is 2×2 shifted for structures and 3×3 shifted for energies, which are extrapolated from a Gaussian smearing of 0.2 eV. Each energy had a search for lower electronic states. rev-vdW-DF2's also tested for a magnet, and the other methods have spin only where it found one. Wavenumbers are with the slab held still, so by the reduced mass the stretch of a bond to one of its atoms is too low, by up to about half where that atom is much the lighter. Reactants and products are each at their lowest found, and apart, from runs that aren't among those timed here. Free molecules and solids were relaxed in rev-vdW-DF2 too, in cells and meshes of their own, and each method has one cutoff for them and the slab. Atoms count as bonded within 1.22 times the sum of their covalent radii plus 0.1 Å, and hollows of different stacking aren't told apart.", "search": "The learned potential PET-MAD began 18 scans and 40 guesses with the bonds half made, and refined the lowest, which it also tried at 24 other places. Another learned potential climbed from 32 copies of the lowest tops. DFT tried 4 of the lowest paths, and a lower one may exist. Moves between sites and conformers are taken to be faster than the step. One calculator jumped between all these structures, which is the likely cause of any warning on its trajectory's energy.", "known_errors": ["Against 15 barriers of small molecules on Ru, Rh, Ir and NiAl, derived from measurements (three are those of functionals that match molecular beams, one of them RPBE), the mean absolute error was 0.41 eV (46% of the mean size) in rev-vdW-DF2, 0.50 (55%) in r²SCAN+rVV10, 0.35 (39%) in optB88-vdW and 0.16 (18%) in RPBE. On average rev-vdW-DF2 put the 7 from the gas 0.56 eV (77%) too low, the 5 splittings on the surface 0.29 eV (31%) too low and the 3 recombinations 0.28 eV (22%) too high. In rev-vdW-DF2, 29 differences between them of over 0.2 eV (0.87 on average) were 58% off, and 86% had the right sign. So rev-vdW-DF2 missed our pass mark (0.2 eV and 25%, with differences under 50% off and 85% right in sign). RPBE met it. Trends between faces are barely tested. No measured case had a halogen, a precursor or a large ligand, or was on Mo or a silicide.", "A random 162 steps were searched again on PET-MAD alone, about three times as hard and from another seed. In rev-vdW-DF2 its top was over 0.1 eV lower (about 14% of a typical barrier) in 24, and that much higher in 11. Only 10 of the lower ones were converged saddles that lead to the products, and those were at most 0.5 eV lower.", "As a test of the program alone, VASP made r²SCAN+rVV10 single points on the same structures for 1099 steps of smaller fragments without spin. Its barriers differed from our DFT code's by a mean 0.004 eV (0.6% of their mean size), and by at most 0.03."], "outcome": "The top is a saddle that was converged on DFT's forces, with a negative curvature along its mode. DFT relaxations from its two sides gave the structures before and after it. Those could stop at 0.05 eV/Å, so either may be a shelf and no true minimum.", "top_above_the_reactants_eV": {"rev-vdW-DF2": 0.64, "r²SCAN+rVV10": 0.55, "optB88-vdW": 0.7, "RPBE": 0.89, "range": "0.34 eV, 49% of their mean size (0.15 eV without RPBE)"}, "top_above_the_free_molecule_eV": {"rev-vdW-DF2": -0.45, "r²SCAN+rVV10": -0.78, "optB88-vdW": -0.55, "RPBE": 1.29, "range": "2.07 eV, 270% of their mean size (0.33 eV without RPBE)", "signs": "differ, but only by RPBE's"}, "reaction_energy_eV": {"rev-vdW-DF2": -0.84, "r²SCAN+rVV10": -1.24, "optB88-vdW": -0.81, "RPBE": -0.43, "range": "0.81 eV, 98% of their mean size (0.43 eV without RPBE)", "signs": "agree"}, "rates": {"about": "By transition-state theory, at kT/h over the highest in free energy of the top and the two sides, with no tunnelling, diffusion or count of equivalent paths. Where two fragments meet, a constant is per site, and is to be multiplied by both coverages. The adsorbate's atoms vibrate harmonically on a rigid slab, with imaginary modes and those under 50 cm⁻¹ raised to that, which understates the entropy of what is loosely bound.", "°C": [200, 300, 400], "forward": {"rev-vdW-DF2_zero_point_change_to_the_top_eV": -0.2, "rev-vdW-DF2_prefactor_over_the_top_at_300_°C_per_s": "1.0e+12", "log10_rate_constant_per_s": {"rev-vdW-DF2": [7.3, 8.1, 8.7], "r²SCAN+rVV10": [8.2, 8.9, 9.4], "optB88-vdW": [6.7, 7.7, 8.3], "RPBE": [4.7, 6.0, 6.9], "range": [3.5, 2.9, 2.5], "range_without_RPBE": [1.5, 1.2, 1.1]}}, "backward": {"rev-vdW-DF2_zero_point_change_to_the_top_eV": -0.12, "rev-vdW-DF2_prefactor_over_the_top_at_300_°C_per_s": "1.9e+13", "log10_rate_constant_per_s": {"rev-vdW-DF2": [-1.3, 1.3, 3.1], "r²SCAN+rVV10": [-4.6, -1.4, 0.9], "optB88-vdW": [-1.6, 1.1, 3.0], "RPBE": [0.4, 2.7, 4.4], "range": [5.0, 4.1, 3.5], "range_without_RPBE": [3.3, 2.7, 2.2]}}, "from_the_gas": {"about": "Of an ideal gas that is trapped at every collision, and then either leaves or takes this step, on 15 sites a nm².", "collisions_per_site_and_s_at_10_Pa": [8000.0, 7200.0, 6700.0], "log10_chance_per_collision": {"rev-vdW-DF2": [-0.1, -0.6, -1.2], "r²SCAN+rVV10": [0.0, 0.0, 0.0], "optB88-vdW": [0.0, -0.1, -0.6], "RPBE": [-18.0, -15.8, -14.2], "range": [18.0, 15.8, 14.2], "range_without_RPBE": [0.1, 0.6, 1.2]}}}, "in_rev-vdW-DF2": {"apart": {"Hdmap*": "N to 1 Ni", "dmap*": "O to 3 Ni; N to 1 Ni", "H*": "H to 3 Ni"}, "along_the_path": {"before": {"eV_against_the_top_on_the_structures_mesh": -0.59, "parting_O7–H8_Å": 0.99, "bonded": "N to 1 Ni"}, "top": {"eV_against_the_top_on_the_structures_mesh": 0.0, "parting_O7–H8_Å": 1.43, "bonded": "O to 1 Ni; H to 1 Ni; N to 1 Ni"}, "after": {"eV_against_the_top_on_the_structures_mesh": -0.65, "parting_O7–H8_Å": 2.95, "bonded": "O to 1 Ni; H to 3 Ni; N to 1 Ni"}}, "at_the_top": {"bonds_to_the_slab_Å": {"O7–Ni(s)": [2.02], "H8–Ni(s)": [1.8], "N12–Ni(s)": [2.14]}, "own_bonds_Å": {"C1–C5": 1.52, "C5–H6": 1.14, "C5–O7": 1.41, "C5–C9": 1.53, "C9–N12": 1.49, "N12–C13": 1.49, "N12–C17": 1.49}, "bader_charge_e": -0.3, "bader_charges_e": {"C1": 0.02, "C5": 0.53, "O7": -0.98, "C9": 0.29, "N12": -0.91, "C13": 0.27, "C17": 0.26}, "work_function_eV": {"clean": 5.33, "with_it": 4.01}, "d_band_centre_of_the_bonded_atoms_when_clean_eV": -1.46, "moment_of_the_cell_μB": {"clean": 41.45, "with_it": 41.01}, "largest_move_of_a_slab_atom_Å": 0.28, "wavenumbers_cm-1": "1039i 74 82 90 116 161 178 208 213 237 268 285 316 341 375 447 484 517 540 690 818 853 862 895 918 976 983 1029 1075 1082 1126 1134 1159 1207 1228 1283 1302 1341 1351 1374 1399 1407 1420 1424 1433 1434 1437 1447 2417 2872 2878 2885 2933 2963 2967 2968 3004 3005 3011 3040", "structure_Å": "C1 0.00 0.00 3.67; H2 0.91 -0.42 3.22; H3 -0.59 -0.82 4.10; H4 0.29 0.69 4.48; C5 -0.80 0.75 2.61; H6 -1.00 -0.03 1.79; O7 -0.05 1.81 2.08; H8 0.94 1.31 1.18; C9 -2.17 1.17 3.14; H10 -2.07 1.49 4.20; H11 -2.81 0.28 3.13; N12 -2.88 2.25 2.42; C13 -4.30 2.21 2.87; H14 -4.85 3.05 2.43; H15 -4.34 2.28 3.97; H16 -4.76 1.26 2.55; C17 -2.33 3.57 2.86; H18 -1.27 3.64 2.58; H19 -2.90 4.38 2.38; H20 -2.43 3.66 3.96; Ni(s) -0.33 2.14 0.10; Ni(s) 0.97 -0.03 -0.02; Ni(s) -2.82 2.13 0.28"}}, "notes": ["In RPBE the reactant lies above the free molecule at this structure, so that method's rates here mean little.", "No barrier was sought between the gas and its adsorbed state."], "run_times": ["a search for a fragment's poses with the learned potential PET-MAD (84 atoms): 535 s on 16 vCPUs (AMD EPYC).", "a search for a step's saddles with the learned potential PET-MAD (84 atoms): 693 s on 16 vCPUs (Intel Xeon).", "rev-vdW-DF2 search for a saddle and its ends in our DFT code, with the learned potential PET-MAD choosing the steps, 2 runs (84 atoms): 869 to 1,460 s each on 16 vCPUs (AMD EPYC).", "rev-vdW-DF2 relaxation of a slab in our DFT code (64 atoms): 78 s on 16 vCPUs (AMD EPYC).", "rev-vdW-DF2 single point on a slab in our DFT code, with a search for lower electronic states, 3 runs (64 to 84 atoms): 123 to 237 s each on 16 vCPUs (AMD EPYC).", "r²SCAN+rVV10 single point on a slab in our DFT code, with a search for lower electronic states, 2 runs (64 to 84 atoms): 816 to 859 s each on 16 vCPUs (AMD EPYC).", "optB88-vdW single point on a slab in our DFT code, with a search for lower electronic states, 2 runs (64 to 84 atoms): 391 to 463 s each on 16 vCPUs (Intel Xeon).", "RPBE single point on a slab in our DFT code, with a search for lower electronic states, 2 runs (64 to 84 atoms): 146 to 187 s each on 16 vCPUs (AMD EPYC, Intel Xeon).", "searches for saddles and their ends with a learned potential, and not DFT (84 atoms): 13 s on one shared H100.", "rev-vdW-DF2 force constants of an adsorbate by finite differences in our DFT code, 4 runs (84 atoms): 692 to 2,301 s each on 16 vCPUs (AMD EPYC, Intel Xeon)."]}